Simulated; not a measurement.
{"formula": "Ca5LaIn6", "space_group": "Cmmm", "property": "orbital make-up of the electronic states", "method": {"name": "r²SCAN, with Löwdin's projections of the states", "program": "our DFT code", "known_error": "In our tests on 61 crystals, our DFT code and VASP agreed within 0.05 eV on a centre and 1 point on a share nine times in ten, but another choice of orbitals often changes a share by 10 to 60% of itself, and typically moves a centre by 0.1 eV, or by 0.3 for an early metal's d and 0.7 for a metal's p."}, "notes": ["Our DFT code projects the states on free atoms' orbitals, made orthogonal by Löwdin's method, and our own script averages over energy, so counts and shares are approximate.", "A shell's centre is the mean energy of the middle 80% of its filled states, over all its element's atoms, and its marks are the means around their 10% and 90% points. Its count includes its share of the bonds, so a formally empty shell has one too.", "Energies are from the Fermi level, and states are counted down to −12 eV, or −17 for La 5d, In 5s and In 5p. A shell may have gaps between its marks, so its centre is a mean and needn't be a level. Weight in a distant band can pull a mark far out, and the centre too.", "Densities of states are of both spins, and are converged to about 5%, except beside narrow peaks and in dips. Those at the Fermi level are averaged over about 0.1 eV, so beside a steep edge they take in its tail.", "The rest of the states lies in shells that aren't named, such as most elements' outer s, or in no orbital, as between the atoms. Most metals' empty p shells aren't projected on, so their neighbours' counts and shares take in part of that weight.", "The empty d shell of Ca is projected on for the shares, and not for the counts.", "The d shells of Ca and La are wide enough to take in part of the neighbours' states, so their weight in the filled states and at the Fermi level can be too high.", "The f shell of La is empty in the free atom, so its count is mixed in from other states, and its weight in the filled states and at the Fermi level depends much on the projection.", "These states are calculated without spin–orbit coupling, which would split In 5p."], "values": {"filled_shells": {"La 5d": {"electrons_per_atom": 2.4, "centre_eV": -1.95, "lower_mark_eV": -5.4, "upper_mark_eV": -0.3}, "La 4f": {"electrons_per_atom": 0.1, "centre_eV": -0.97, "lower_mark_eV": -3.3, "upper_mark_eV": -0.1}, "In 5s": {"electrons_per_atom": 1.5, "centre_eV": -5.34, "lower_mark_eV": -6.6, "upper_mark_eV": -2.7}, "In 5p": {"electrons_per_atom": 2.6, "centre_eV": -1.58, "lower_mark_eV": -4.3, "upper_mark_eV": -0.4}}, "states_at_the_fermi_level_per_eV_per_atom": 0.47, "mean_states_per_eV_per_atom_in_ranges_from_the_fermi_level": {"−1.5 to 0 eV": 0.59, "−0.3 to 0 eV": 0.47, "0 to 0.3 eV": 0.42, "0 to 1.5 eV": 0.57}, "shares_at_the_fermi_level_percent": {"In 5p": 47, "Ca 3d": 27, "La 5d": 14, "In 5s": 5, "La 4f": 2, "the rest": 4}, "states_at_the_fermi_level_per_eV_per_atom_of_its_element": {"Ca 3d": 0.31, "La 5d": 0.81, "La 4f": 0.11, "In 5s": 0.047, "In 5p": 0.45}}, "structure": {"cell": {"a": 5.481, "b": 16.457, "c": 7.659}, "sites": [["Ca", "2a", 0, 0, 0], ["Ca", "4i", 0, 0.3346, 0], ["Ca", "4j", 0, 0.3305, 0.5], ["La", "2d", 0, 0, 0.5], ["In", "4l", 0, 0.5, 0.2421], ["In", "8n", 0, 0.1683, 0.2406]], "relaxed_in": "r²SCAN", "starting_structure": "a calculated one from the Alexandria database"}, "ground_state": {"method": "r²SCAN", "program": "our DFT code", "energy_above_hull_meV_per_atom": 6, "magnetic_order": "none"}, "notes_on_the_results": {"notes": ["Within 1.5 eV of the Fermi level the density of states, per eV and atom and averaged over about 0.1 eV, is highest (1.06) at the upper end of that range. Within 1.5 eV of the Fermi level it is lowest (0.40) at +0.20 eV."]}, "run_times": {"this_property": ["Our DFT code, r²SCAN single point with density of states, 2 runs (12 atoms, 245 k-points, 1,521-point k-mesh for the density of states): 58 to 67 s each on 16 vCPUs (AMD EPYC).", "Of these, the runs added for the analysis of the shells (methods run: r²SCAN) used 18 vCPU-minutes.", "Of these, the runs added for the analysis of the Fermi level (methods run: r²SCAN) used 15 vCPU-minutes.", "A calculation may also rest on runs that weren't added for it."]}}